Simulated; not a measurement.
{"material": "amorphous Zn₇₂Al₂₈ oxide", "nominal_atomic_percent": {"Al": 13.08, "O": 53.27, "Zn": 33.64}, "how_its_cells_were_made": "The learned potential PET-MAD-S 1.6 cooled 6 melts of about 100 atoms (starting temperature 3000 to 3400 K) at 67 to 74 K/ps, with its pressure corrected to DFT's, to 45% of their starting temperature, and then to 300 K in a few ps. VASP, in r²SCAN+rVV10 without spin, then relaxed each glass's atoms and volume at 0 K. Springs kept the hot anions from pairing. So fast a quench leaves more disorder than a real glass has, and the composition may really crystallise or unmix.", "cell": "Number 3 of 6. One cell's values scatter about the glass's.", "atoms_in_the_cell": {"Al": 14, "O": 55, "Zn": 34}, "structure": {"method": "A learned potential's quench, last relaxed in r²SCAN+rVV10 by our DFT code.", "cubic_cell_side_angstrom": 10.634, "positions_angstrom": {"Al": [[6.21, 7.75, 5.93], [0.13, 0.09, 5.35], [8.79, 10.36, 0.28], [2.0, 5.56, 0.88], [2.53, 0.76, 0.62], [5.87, 0.97, 10.41], [4.99, 1.21, 2.61], [8.33, 7.46, 0.46], [8.46, 3.82, 7.11], [5.9, 5.13, 6.11], [8.08, 4.42, 4.01], [5.25, 10.62, 7.05], [7.93, 10.0, 5.55], [10.31, 8.66, 7.29]], "O": [[7.0, 10.1, 0.29], [4.2, 8.65, 9.6], [5.09, 2.91, 2.19], [8.37, 4.89, 8.58], [0.81, 4.73, 2.0], [9.56, 0.51, 1.67], [0.42, 9.05, 5.79], [4.35, 0.57, 1.0], [5.41, 4.73, 7.87], [9.2, 5.8, 4.11], [8.93, 5.88, 0.85], [7.13, 6.44, 6.6], [2.92, 6.65, 7.58], [9.51, 8.73, 0.22], [6.73, 0.4, 6.17], [7.2, 2.12, 0.31], [3.36, 5.32, 2.49], [1.44, 6.02, 4.95], [7.5, 7.79, 1.98], [1.74, 2.05, 1.54], [2.24, 3.43, 7.93], [1.8, 9.85, 0.99], [4.81, 2.34, 9.71], [10.16, 6.9, 7.31], [5.94, 5.03, 0.45], [10.29, 3.23, 10.37], [6.71, 5.01, 3.06], [10.33, 8.06, 2.96], [7.42, 4.08, 5.66], [9.31, 0.5, 9.4], [0.46, 1.01, 6.8], [3.5, 10.13, 6.75], [0.77, 6.1, 10.09], [2.91, 8.24, 4.39], [7.33, 7.35, 9.61], [4.89, 8.05, 1.92], [2.13, 7.28, 1.23], [7.82, 2.42, 7.96], [1.22, 0.1, 3.97], [4.68, 4.13, 5.27], [2.02, 1.17, 9.61], [2.89, 4.52, 10.37], [10.06, 3.94, 6.5], [4.64, 1.75, 7.0], [6.51, 0.44, 2.95], [5.99, 0.22, 8.75], [0.77, 8.92, 8.66], [8.72, 9.41, 7.1], [7.26, 8.58, 4.77], [3.86, 1.01, 3.94], [5.63, 8.78, 7.19], [5.06, 6.6, 5.29], [8.74, 3.13, 2.91], [2.0, 3.02, 4.79], [9.14, 0.25, 4.65]], "Zn": [[8.32, 1.17, 3.07], [7.02, 3.62, 1.53], [8.51, 7.65, 3.66], [3.04, 10.08, 4.88], [3.49, 4.89, 8.35], [3.18, 6.62, 5.63], [3.55, 8.53, 7.83], [4.84, 4.43, 3.41], [6.55, 5.43, 9.34], [8.33, 6.84, 7.98], [0.54, 0.3, 8.64], [10.16, 6.13, 2.34], [1.48, 3.19, 9.75], [10.35, 5.66, 5.74], [0.79, 8.28, 0.02], [1.02, 2.87, 6.5], [4.47, 3.68, 0.47], [9.77, 5.07, 9.97], [1.0, 7.89, 4.35], [7.88, 0.41, 7.96], [5.89, 2.78, 8.09], [10.47, 2.9, 1.69], [3.34, 1.76, 8.36], [1.91, 4.61, 3.69], [3.88, 2.44, 5.39], [0.3, 9.9, 2.36], [6.03, 6.44, 1.79], [6.08, 8.86, 9.31], [3.48, 8.65, 0.66], [2.04, 1.74, 3.37], [1.21, 6.71, 8.37], [6.34, 9.36, 2.1], [3.41, 7.25, 2.87], [8.69, 2.38, 9.76]]}}, "density": {"method": "The volume that VASP's r²SCAN+rVV10 gave after the learned potential's quench.", "known_error": "It was 4% from the measured density (root mean square) in 45 oxide glasses and dense films.", "g_per_cm3": 4.81}, "thermal_conductivity": {"method": "Calculated by the harmonic theory of Allen and Feldman, in r²SCAN+rVV10 without spin, by our plane-wave PAW DFT code. That relaxed the cell's atoms again at its volume, to 0.003 eV/Å, and found its force constants by perturbation theory, at 500 eV and Γ. They were interpolated to 4×4×4 wavevectors, with the long-ranged forces of the Born charges. A mode's diffusivity sums its couplings to the others by the heat flux, and we gave that sum's delta function a Gaussian's standard deviation of 1.1 meV, which is four spacings of the lower half of the modes. The modes have Bose–Einstein statistics, and the structure is frozen at every temperature. Anharmonicity, the long free paths of sound waves, any electrons' heat and a film's interfaces are left out.", "known_error": "It usually reads low, and it failed its check on films. For about 55 bulk oxide glasses at room temperature, it gave a median 0.8 of the measured value, and 0.65 to 1.1 for eight in ten. About a quarter of those were measured as diffusivities, which we multiplied by our own heat capacities. For 19 oxide and nitride films the median was 0.8 too, but that range was 0.5 to 1.6, and it predicted the changes between one laboratory's films no better than assuming none. In–Zn and In–Ga–Zn oxides read 0.45 to 0.75, and no oxide of Hf or Zr could be checked. Other temperatures are nearly unchecked, and the cold values can be much lower still, as Si₃N₄'s was at 100 K.", "at_300_k_w_per_m_k": 0.764, "along_x_y_and_z_at_300_k_w_per_m_k": [0.777, 0.784, 0.73], "by_temperature_w_per_m_k": {"100 K": 0.427, "150 K": 0.559, "200 K": 0.652, "250 K": 0.717, "300 K": 0.764, "400 K": 0.822, "500 K": 0.854, "600 K": 0.874}}, "dielectric_response": {"method": "Perturbation theory in r²SCAN+rVV10 by our DFT code, on a shifted 2×2×2 mesh, with the ions' part from the harmonic modes at Γ. One soft mode can dominate that part in a cell.", "known_error": "These weren't themselves checked against measurements. In 356 oxide cells both constants were a median 2% above those of a method in VASP, whose static constant erred by about 25% against measured oxides. That one was 1.6 to 1.8 times too high for five of nine films with much La or Zr, and only 0.4 to 0.6 of the four highest measured constants, those of Nb₂O₅, SrTa₂O₆, LaLuO₃ and a bismuth borate.", "electronic_dielectric_constant": 3.6, "static_dielectric_constant": 10.6, "mean_born_charges_e": {"Al": 2.69, "O": -1.97, "Zn": 2.07}}, "run_times": ["r²SCAN+rVV10 relaxation, perturbation theory with a field and Allen–Feldman sums in our DFT code (103 atoms): 675 s on 16 vCPUs (AMD EPYC)."]}